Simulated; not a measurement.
{"material": "amorphous Zn₅₅In₂₄Ga₂₁ oxide", "nominal_atomic_percent": {"Ga": 9.44, "In": 10.79, "O": 55.06, "Zn": 24.72}, "how_its_cells_were_made": "The learned potential PET-MAD-S 1.6 cooled 6 melts of about 99 atoms (starting temperature 2800 to 3500 K) at 62 to 77 K/ps, with its pressure corrected to DFT's, to 45% of their starting temperature, and then to 300 K in a few ps. VASP, in r²SCAN+rVV10 without spin, then relaxed each glass's atoms and volume at 0 K. Springs kept the hot anions from pairing. So fast a quench leaves more disorder than a real glass has, and the composition may really crystallise or unmix.", "cells": 6, "density": {"method": "The volume that VASP's r²SCAN+rVV10 gave after the learned potential's quench.", "known_error": "It was 4% from the measured density (root mean square) in 45 oxide glasses and dense films.", "g_per_cm3": 5.78}, "thermal_conductivity": {"method": "Calculated by the harmonic theory of Allen and Feldman, in r²SCAN+rVV10 without spin, by our plane-wave PAW DFT code. That relaxed each cell's atoms again at its volume, to 0.003 eV/Å, and found its force constants by perturbation theory, at 500 eV and Γ. They were interpolated to 4×4×4 wavevectors, with the long-ranged forces of the Born charges. A mode's diffusivity sums its couplings to the others by the heat flux, and we gave that sum's delta function a Gaussian's standard deviation of 0.95 to 0.98 meV, which is four spacings of the lower half of the modes. The modes have Bose–Einstein statistics, and the structure is frozen at every temperature. Anharmonicity, the long free paths of sound waves, any electrons' heat and a film's interfaces are left out.", "known_error": "It usually reads low, and it failed its check on films. For about 55 bulk oxide glasses at room temperature, it gave a median 0.8 of the measured value, and 0.65 to 1.1 for eight in ten. About a quarter of those were measured as diffusivities, which we multiplied by our own heat capacities. For 19 oxide and nitride films the median was 0.8 too, but that range was 0.5 to 1.6, and it predicted the changes between one laboratory's films no better than assuming none. In–Zn and In–Ga–Zn oxides read 0.45 to 0.75, and no oxide of Hf or Zr could be checked. Other temperatures are nearly unchecked, and the cold values can be much lower still, as Si₃N₄'s was at 100 K.", "numerical_tests": "In tests on three to fourteen oxide cells each, other k-points, a higher cutoff or HSE06 moved the value at 300 K by under 2%. Twice the atoms moved Al₂O₃'s by 2%, and SiO₂'s by −1 ± 8%. VASP's force constants, with our own sum, agreed within 3% in two cells.", "at_300_k_w_per_m_k": 0.746, "its_standard_error_over_the_cells": 0.02, "by_cell_at_300_k_w_per_m_k": {"1": 0.692, "2": 0.737, "3": 0.747, "4": 0.78, "5": 0.697, "6": 0.826}, "thermal_diffusivity_at_300_k_mm2_per_s": 0.288, "by_temperature_w_per_m_k": {"100 K": 0.45, "150 K": 0.573, "200 K": 0.654, "250 K": 0.709, "300 K": 0.746, "400 K": 0.791, "500 K": 0.816, "600 K": 0.83}}, "minimum_thermal_conductivity": {"method": "Cahill and Pohl's formula, for comparison, with the speeds of sound from Voigt's averages of VASP's r²SCAN+rVV10 elastic constants. For those a learned potential proposed how the ions follow a strain.", "known_error": "For about 75 oxides and nitrides, the value at 300 K was a median 1.0 times the measured one, and 0.7 to 1.6 for eight in ten. Such cells' Young's moduli average about a fifth under the measured ones, so the speeds are probably a tenth low.", "longitudinal_and_transverse_speeds_km_per_s": [4.92, 2.51], "at_300_k_w_per_m_k": 0.92, "at_high_temperature_w_per_m_k": 1.0}, "thermodynamics": {"method": "Our harmonic sums over the same r²SCAN+rVV10 modes of our DFT code, at constant volume.", "known_error": "They weren't checked against measurements. They leave out anharmonicity, expansion, the glass transition and the configurational entropy.", "heat_capacity_j_per_g_k": {"100 K": 0.21, "150 K": 0.298, "200 K": 0.365, "250 K": 0.414, "300 K": 0.448, "400 K": 0.492, "500 K": 0.516, "600 K": 0.531}, "vibrational_entropy_at_300_k_j_per_k_and_mole_of_atoms": 22.6, "zero_point_energy_mev_per_atom": 61.0}, "vibrations": {"method": "Our sums over the same harmonic r²SCAN+rVV10 modes and Allen–Feldman diffusivities of our DFT code, with the cells pooled. A participation ratio is 1 where all atoms share a mode's energy equally.", "known_error": "They weren't checked against measurements. In four cells of various glasses, VASP's wavenumbers agreed within about 5 cm⁻¹ (root mean square). So small a cell describes the lowest band poorly, and overstates a localised mode's participation ratio.", "columns": ["per cent of the modes", "their mean diffusivity in mm²/s", "per cent of the conductivity at 300 K", "their mean participation ratio at Γ", "per cent of the infrared intensity at Γ, by the Born charges of every cell"], "by_wavenumber_per_cm": {"0 to 50": [2.1, 0.751, 7.0, 0.2, 0.3], "50 to 100": [10.3, 0.441, 19.7, 0.31, 1.1], "100 to 150": [13.4, 0.381, 21.8, 0.35, 2.2], "150 to 200": [10.0, 0.35, 14.5, 0.39, 3.6], "200 to 250": [8.3, 0.268, 8.9, 0.39, 4.2], "250 to 300": [7.2, 0.181, 5.0, 0.34, 6.8], "300 to 350": [6.3, 0.156, 3.5, 0.26, 10.7], "350 to 400": [6.0, 0.186, 3.8, 0.22, 11.9], "400 to 450": [5.6, 0.195, 3.4, 0.22, 16.6], "450 to 500": [6.1, 0.209, 3.7, 0.23, 13.9], "500 to 550": [6.2, 0.205, 3.4, 0.22, 10.0], "550 to 600": [6.0, 0.175, 2.6, 0.19, 7.0], "600 to 650": [5.2, 0.151, 1.7, 0.16, 4.9], "650 to 700": [4.0, 0.1, 0.8, 0.11, 3.6], "700 to 750": [2.7, 0.058, 0.3, 0.06, 2.4], "750 to 800": [0.5, 0.022, 0.0, 0.02, 0.7], "800 to 850": [0.1, 0.005, 0.0, 0.02, 0.1], "850 to 900": [0.1, 0.005, 0.0, 0.01, 0.1]}}, "dielectric_response": {"method": "Perturbation theory in r²SCAN+rVV10 by our DFT code, on a shifted 2×2×2 mesh, with the ions' part from the harmonic modes at Γ. One soft mode can dominate that part in a cell, so these are medians over every cell.", "known_error": "These weren't themselves checked against measurements. In 356 oxide cells both constants were a median 2% above those of a method in VASP, whose static constant erred by about 25% against measured oxides. That one was 1.6 to 1.8 times too high for five of nine films with much La or Zr, and only 0.4 to 0.6 of the four highest measured constants, those of Nb₂O₅, SrTa₂O₆, LaLuO₃ and a bismuth borate.", "electronic_dielectric_constant": 4.14, "static_dielectric_constant": 13.0, "mean_born_charges_e": {"Ga": 2.84, "In": 3.17, "O": -2.05, "Zn": 2.11}}, "run_times": ["r²SCAN+rVV10 relaxation, perturbation theory with a field and Allen–Feldman sums in our DFT code, 6 runs (98 to 100 atoms): 577 to 818 s each on 16 vCPUs (AMD EPYC)."]}